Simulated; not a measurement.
{"formula": "DyCo4B", "space_group": "P6/mmm", "property": "magnetic ground state among collinear orders", "method": {"name": "r²SCAN", "program": "our DFT code", "known_error": "On metals of V to Ni other than oxides and halides in our tests, it told rightly whether a magnet has a net moment or is an antiferromagnet in 82 of 96, made strong magnets' net moments 14% too large on average, and gave moments to 13 of 22 that have no magnetic order. Its competing phases and elements may have used one too. Put on one zero, their energies agreed within 0.13 meV per atom in nine of ten, but about one magnetic run in fifty ended in another state."}, "notes": ["The moments are spins alone, and a site's is that within a sphere whose radius is about 0.4 of its atom's shortest bond.", "A label such as Dy1 counts that element's sites, in the structure's order.", "Moments that are too large can reverse the polarisation's sign, as they do in iron.", "Dy is calculated as trivalent, with its 4f electrons held in the core, so their moment and levels are left out. Its PAW file is pslibrary's, regenerated with an added f projector that was set by agreement with VASP.", "r²SCAN puts the magnetic metals Cr, Fe and Co too low in energy beside many of their compounds, so one that has been made can seem unstable, most of all where that element is among its competing phases.", "In our tests r²SCAN made most magnetic metals' net moments too large, a few by over half. A weak moment can be several times too large, and even a large one may not be real."], "caution": "Some of these results are doubtful; see the notes after them.", "values": {"magnetic_order_without_4f_moments": "ferromagnetic", "kind_of_order_is_decided_in_this_method": false, "net_moment_without_4f_moments_μB_per_formula_unit": 4.46, "magnetisation_without_4f_moments_T": 0.71, "site_moments_without_4f_moments_μB": {"Dy1": -0.17, "Dy2": -0.18, "Co1": 1.91, "Co2": [1.31, 1.04], "B": -0.08}, "spin_polarisation_at_fermi_level_percent_without_4f_moments": -29, "list_of_orders": [{"order": "parallel spins with another filling of the orbitals", "energy_meV_per_magnetic_atom": -6.7}, {"order": "parallel spins", "energy_meV_per_magnetic_atom": 0}, {"order": "spins opposed in none of the Co1–Co2 pairs at 2.41 Å, none of the Co2–Co2 pairs at 2.50 Å and all at 2.90 Å", "energy_meV_per_magnetic_atom": 2.8}]}, "structure": {"cell": {"a": 5.006, "c": 6.756}, "sites": [["Dy", "1a", 0, 0, 0], ["Dy", "1b", 0, 0, 0.5], ["Co", "2c", "1/3", "2/3", 0], ["Co", "6i", 0.5, 0, 0.2859], ["B", "2d", "1/3", "2/3", 0.5]], "relaxed_in": "r²SCAN", "starting_structure": "a calculated one from the Materials Project"}, "ground_state": {"method": "r²SCAN", "program": "our DFT code", "energy_above_hull_meV_per_atom": 47}, "notes_on_the_results": {"notes": ["By their coarse meshes of k-points, the list's energies can be several meV off.", "The polarisation is averaged over about 0.1 eV, and is negative since it favours the minority spin.", "The magnetic order is undecided, since no other order was obtained on this structure. The values are for the one that reached it.", "This is the lowest state found from 26 collinear starts. The list's distances and energies, per Co, are from rougher runs with fewer k-points, on the structure to which parallel spins first relaxed. The lowest of them is this state. The list leaves out further states, from +69 up.", "Parallel spins gain 10.9 meV per Co by a distortion that changes the crystal's symmetry, to which an opposed start led. No other order was obtained there, so none is compared with it.", "A distortion to a lower symmetry strains the crystal by up to 1.3% and shifts atoms by up to 0.03 Å, which is averaged out in the structure that is given."]}}